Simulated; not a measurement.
{"formula": "YMg4Ir", "space_group": "Pmma", "property": "relaxed structure and formation energy", "method": {"name": "r²SCAN", "program": "dft", "known_error": "On alloys and other crystals with few anions or none in our tests, it missed measured formation enthalpies by 0.05 eV per atom and volumes by 1.5% on average. Its competing phases and elements may have used any of our builds. Put on one zero, their energies agreed within 0.13 meV per atom in nine of ten, but about one magnetic run in fifty ended in another state."}, "notes": ["A learned potential took the relaxation's first steps, and DFT finished it. No distortion of lower symmetry was looked for, except any that an order of spins or orbitals brings, so the crystal may be unstable against one.", "The values with spin–orbit coupling rest on a further run, with no atom moved. All the others leave it out.", "The hull is built from a list of measured and predicted phases of these elements, in the same method. Most of those were relaxed by a learned potential and then loosely by DFT, which in a few left the potential's cell as it was.", "In our tests the cohesive energies of 22 transition metals missed by 0.4 eV per atom on average, and a compound carries its elements' errors in proportion.", "The states at the Fermi level are averaged over about 0.1 eV.", "A label such as Mg1 counts that element's sites, in the structure's order.", "The formation energy is relative to hcp Y (ferromagnetic in r²SCAN, unlike the real metal; the moments lower that metal by about 40 meV per Y atom), hcp Mg and fcc Ir.", "Our list of phases has no other structure of this formula, so none was compared."], "structure": {"cell": {"a": 8.459, "b": 4.286, "c": 7.319}, "sites": [["Y", "2e", 0.25, 0, 0.4092], ["Mg", "2a", 0, 0, 0], ["Mg", "2f", 0.25, 0.5, 0.0404], ["Mg", "4j", 0.0677, 0.5, 0.6964], ["Ir", "2e", 0.25, 0, 0.7844]], "relaxed_in": "r²SCAN", "before_relaxation": {"source": "a guess, made by putting other elements into a known structure and scaling its cell", "space_group": "Pmma", "cell": {"a": 8.747, "b": 4.18, "c": 7.351}, "sites": [["Y", "2e", 0.25, 0, 0.409], ["Mg", "2a", 0, 0, 0], ["Mg", "2f", 0.25, 0.5, 0.0453], ["Mg", "4j", 0.0626, 0.5, 0.6952], ["Ir", "2e", 0.25, 0, 0.7873]]}}, "values": {"formation_energy_eV_per_atom": -0.316, "energy_above_hull_meV_per_atom": 42, "cohesive_energy_eV_per_atom": 3.33, "band_gap_eV": 0.0, "states_at_fermi_level_per_eV_per_atom": 0.53, "unenhanced_sommerfeld_coefficient_mJ_per_K2_per_mol_of_atoms": 1.24, "density_g_per_cm3": 4.74, "volume_Å3_per_atom": 22.11, "magnetic_order": "none", "formation_energy_with_spin_orbit_eV_per_atom": -0.307, "band_gap_with_spin_orbit_eV": 0.0, "states_at_fermi_level_with_spin_orbit_per_eV_per_atom": 0.53, "dimensions_of_bonding": 3, "is_polar": false, "nearest_neighbours_Å": {"Mg–Ir": 2.64, "Y–Ir": 2.75}, "neighbours": {"Y": "1 Ir at 2.75 Å and 10 Mg (4 at 3.37, 2 at 3.45 and 4 at 3.52 Å)", "Mg1": "2 Ir at 2.64 Å (180° apart) and 8 Mg (4 at 3.03 and 4 at 3.14 Å)", "Mg2": "2 Ir at 2.85 Å, 8 Mg (2 at 2.95, 4 at 3.03 and 2 at 3.31 Å) and 2 Y at 3.45 Å [distorted cuboctahedron]", "Mg3": "2 Ir at 2.72 Å, 6 Mg at 2.95 to 3.31 Å and 4 Y (2 at 3.37 and 2 at 3.52 Å)", "Ir": "8 Mg (2 at 2.64, 4 at 2.72 and 2 at 2.85 Å) and 1 Y at 2.75 Å"}, "lowest_mixture_of_other_formulas": [{"formula": "Mg29Ir4", "space_group": "F-43m", "share_of_atoms": 0.387, "formation_energy_eV_per_atom": -0.203, "structure_is_from": "the Materials Project"}, {"formula": "YMgIr", "space_group": "Pnma", "share_of_atoms": 0.331, "formation_energy_eV_per_atom": -0.714, "structure_is_from": "OQMD"}, {"formula": "Y6Mg23Ir", "space_group": "Fm-3m", "share_of_atoms": 0.282, "formation_energy_eV_per_atom": -0.154, "structure_is_by_analogy": true}], "energy_above_that_mixture_meV_per_atom": 42}, "notes_on_the_results": {"notes": ["No lower state came from starting with parallel spins."]}, "run_times": {"relaxation_and_ground_state": ["The learned potential PET-MAD, first guess at the structure, which DFT may not use (12 atoms): 12 s on 4 vCPUs (Intel Xeon).", "r²SCAN single point, 5 runs (12 atoms): from 12 s (120 k-points, light settings) to 23 s (320 k-points) on 4 vCPUs (AMD EPYC), summing to 92 s.", "r²SCAN relaxation, 2 runs (12 atoms): 14 s (144 k-points, 6 steps) and 15 s (320 k-points, 5 steps) on 16 vCPUs (AMD EPYC).", "r²SCAN single point with band energies (12 atoms, 168 k-points, bands at 170 k-points): 10 s on 16 vCPUs (AMD EPYC).", "r²SCAN single point with density of states (12 atoms, 72 k-points, 576-point k-mesh for the density of states): 11 s on 16 vCPUs (AMD EPYC).", "r²SCAN+SOC single point with density of states (12 atoms, 72 k-points, 576-point k-mesh for the density of states): 26 s on 16 vCPUs (AMD EPYC).", "Together these used 27 vCPU-minutes."]}}